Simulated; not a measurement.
{"material": "amorphous Zn₅₉Ga₂₇In₁₄ oxide", "family": "amorphous oxide semiconductors", "design": {"base": "Zn", "second": "Ga", "second_percent": 27, "third": "In", "third_percent": 14, "fourth": null, "fourth_percent": 0}, "nominal_atomic_percent": {"Ga": 12.24, "In": 6.35, "O": 54.65, "Zn": 26.76}, "method": "One cell of this glass, which learned potentials quenched from the melt and DFT then relaxed. One cell's values scatter about the glass's. Springs kept the hot anions from pairing. So fast a quench leaves more disorder than a real glass has, and the composition may really crystallise or unmix. VASP then calculated the cells in r²SCAN+rVV10 at one k-point, without spin. A cell counts as relaxed if no force is over 0.15 eV/Å. A learned potential proposes how the ions follow a strain or a field, and directions in which it slides are pinned. That can leave one cell's modulus a fifth too high. The moduli are Voigt's averages, an upper bound. Neighbours are counted within 1.32 times the cation's usual distance to its three nearest anions, and their means are over the cations. The mean bond length averages each kind of bond's median. The formation energy is from the elements' crystals and molecules, whose runs had their own cutoff and k-meshes, with no correction. The electrons' responses are plain r²SCAN's. ε∞ is from our DFT code, by perturbation theory on a 3×3×3 mesh, with the cells as VASP had relaxed them. The ions' part of κ is VASP's, with Born charges from a finite field at one k-point. The spectrum is VASP's, of independent electrons on a 3×3×3 mesh, with the empty bands raised by HSE06's shift. Tauc's line is fitted where α is 30,000 to 200,000 per cm, and no gap is given where it ends well below the cells' lowest transitions. The index is at 633 nm, from our DFT code's ε∞, with that spectrum's dispersion.", "check_against_measurements": {"summary": "Against measurements on dense films and bulk glasses of oxides and oxynitrides, this method's mean error, and its root-mean-square error in a change, were: density 1% low and 5% (45 cases); Young's modulus 18% low and 21% (29 cases); index 1% high and 3% (34 cases); dielectric constant κ 3% low and 37% (76 cases); Tauc gap 13% low and 23% (31 cases, and 1 with no value). Over amorphous materials of all sorts, they were 1% high and 2% for 50 bond lengths, and 1% high and 13% for 53 coordination numbers. No formation energy or thermal conductivity was compared. Those cases had ε∞ from VASP's finite field at one k-point, so the index and κ with our DFT code's ε∞ haven't been compared with measurements.", "properties": {"density": {"bar": "met", "least_change_taken_as_resolved": "12%"}, "Young's modulus": {"bar": "missed, with an error in a change of 21% (23% among films), against a bar of 11% and 64% for predicting no change", "least_change_taken_as_resolved": "26%"}, "refractive index": {"bar": "missed, with an error in a change of 4.1% among films, against a bar of 3.5% and 19% for predicting no change", "least_change_taken_as_resolved": "7%"}, "dielectric constant κ": {"bar": "missed, with an error in a change of 37% (45% among films), against a bar of 15% and 90% for predicting no change", "least_change_taken_as_resolved": "57%"}, "mean bond length": {"bar": "missed, with an error in a change of 2.7% among films, against a bar of 2% and 22% for predicting no change", "least_change_taken_as_resolved": "4%"}, "mean coordination number": {"bar": "missed, with an error in a change of 13% (15% among films), against a bar of 10% and 69% for predicting no change", "least_change_taken_as_resolved": "17%"}}}, "atoms_in_the_cell": {"Ga": 12, "In": 6, "O": 53, "Zn": 26}, "density_g_per_cm3": 5.69, "youngs_modulus_gpa": 88.838, "mean_coordination": 4.432, "mean_bond_length_angstrom": 1.985, "formation_energy_ev_per_atom": -1.72, "static_dielectric_constant": 14.651, "refractive_index": 2.076, "bulk_modulus_gpa": 112.665, "shear_modulus_gpa": 32.456, "electronic_dielectric_constant": 4.092, "hse06_gap_between_levels_at_gamma_ev": 2.514, "failures": [], "structure_from_the_learned_potential": {"cubic_cell_side_angstrom": 10.615, "positions_angstrom": {"Ga": [[3.352, 1.341, 9.36], [9.353, 8.541, 4.765], [5.683, 1.111, 1.028], [10.309, 3.232, 6.21], [3.628, 8.172, 2.953], [4.928, 4.941, 6.146], [8.746, 5.085, 8.24], [5.117, 6.78, 8.721], [3.061, 5.374, 4.252], [0.62, 8.768, 2.061], [8.341, 10.212, 1.358], [8.822, 1.06, 9.131]], "In": [[0.357, 1.577, 1.222], [6.124, 9.625, 9.017], [4.076, 10.502, 6.081], [1.127, 3.456, 9.356], [10.25, 0.928, 4.278], [5.812, 4.027, 10.365]], "O": [[10.038, 3.879, 1.838], [9.921, 2.242, 10.108], [3.088, 4.691, 6.015], [6.791, 0.241, 2.354], [7.56, 8.98, 7.558], [1.232, 1.673, 3.12], [4.658, 4.571, 1.381], [2.514, 7.152, 4.075], [4.977, 2.082, 9.974], [0.831, 1.783, 6.024], [4.385, 1.62, 2.327], [10.251, 3.982, 7.904], [2.44, 10.348, 9.6], [4.953, 5.449, 4.333], [1.616, 5.206, 10.235], [9.205, 1.05, 2.414], [3.937, 9.657, 4.154], [8.261, 5.307, 6.47], [6.374, 7.549, 9.885], [7.479, 8.434, 4.727], [2.487, 2.435, 8.162], [2.17, 2.253, 0.28], [6.08, 0.407, 5.329], [4.344, 8.393, 8.376], [5.782, 3.393, 6.605], [0.416, 4.481, 5.059], [10.33, 7.694, 6.172], [4.718, 0.462, 8.002], [6.633, 3.3, 3.852], [7.694, 1.516, 7.79], [9.216, 6.651, 9.165], [10.024, 10.435, 8.426], [5.53, 7.999, 2.887], [7.603, 5.664, 1.711], [9.283, 6.803, 3.787], [7.727, 4.331, 9.562], [2.403, 4.409, 2.873], [5.125, 10.05, 0.268], [0.842, 8.137, 8.878], [0.207, 9.259, 3.795], [3.531, 1.65, 5.052], [2.108, 9.624, 6.502], [2.354, 9.495, 2.096], [9.426, 10.264, 5.677], [4.441, 5.255, 9.362], [3.683, 7.512, 1.056], [7.972, 8.416, 1.453], [0.183, 7.176, 1.318], [5.694, 6.36, 7.021], [10.406, 10.063, 0.925], [6.948, 2.63, 1.012], [8.969, 2.488, 5.185], [7.733, 0.08, 10.254]], "Zn": [[7.441, 7.252, 3.029], [0.512, 0.095, 6.9], [6.972, 7.528, 6.331], [6.005, 4.842, 2.772], [0.474, 6.682, 10.064], [0.694, 3.724, 3.311], [2.591, 2.813, 6.251], [7.468, 3.601, 5.646], [5.258, 2.051, 4.332], [8.034, 6.886, 0.13], [8.639, 3.563, 0.533], [9.831, 5.909, 5.415], [7.678, 2.121, 2.828], [9.729, 5.787, 2.19], [3.298, 5.724, 0.414], [3.315, 3.138, 1.721], [5.751, 8.225, 1.003], [0.564, 9.804, 9.83], [7.68, 0.11, 6.393], [5.855, 2.068, 7.977], [6.054, 9.719, 3.82], [9.55, 8.328, 7.954], [2.521, 8.727, 8.213], [3.288, 9.292, 0.348], [2.949, 0.584, 3.278], [1.47, 8.272, 5.241]]}}, "structure_relaxed_by_dft": {"cubic_cell_side_angstrom": 10.593, "positions_angstrom": {"Ga": [[3.347, 1.343, 9.347], [9.332, 8.527, 4.765], [5.686, 1.107, 1.022], [10.278, 3.218, 6.195], [3.62, 8.142, 2.953], [4.912, 4.93, 6.13], [8.715, 5.081, 8.212], [5.104, 6.759, 8.696], [3.03, 5.364, 4.245], [0.62, 8.749, 2.056], [8.331, 10.191, 1.358], [8.801, 1.072, 9.109]], "In": [[0.355, 1.58, 1.223], [6.108, 9.609, 8.995], [4.08, 10.47, 6.083], [1.118, 3.442, 9.335], [10.241, 0.914, 4.274], [5.8, 4.028, 10.36]], "O": [[10.023, 3.859, 1.832], [9.908, 2.242, 10.085], [3.064, 4.691, 6.013], [6.785, 0.236, 2.364], [7.544, 8.968, 7.544], [1.238, 1.672, 3.114], [4.641, 4.569, 1.383], [2.47, 7.135, 4.054], [4.979, 2.086, 9.955], [0.824, 1.766, 6.011], [4.386, 1.606, 2.332], [10.226, 3.979, 7.885], [2.433, 10.32, 9.566], [4.929, 5.457, 4.319], [1.596, 5.179, 10.229], [9.195, 1.047, 2.42], [3.945, 9.61, 4.165], [8.235, 5.31, 6.436], [6.358, 7.536, 9.86], [7.458, 8.428, 4.713], [2.475, 2.431, 8.141], [2.173, 2.238, 0.278], [6.068, 0.413, 5.318], [4.357, 8.383, 8.3], [5.759, 3.374, 6.579], [0.436, 4.466, 5.05], [10.314, 7.681, 6.17], [4.718, 0.464, 7.994], [6.614, 3.31, 3.841], [7.694, 1.559, 7.759], [9.197, 6.648, 9.139], [9.992, 10.403, 8.416], [5.524, 7.949, 2.877], [7.587, 5.644, 1.689], [9.263, 6.781, 3.787], [7.697, 4.328, 9.536], [2.393, 4.407, 2.845], [5.109, 10.019, 0.269], [0.852, 8.114, 8.859], [0.198, 9.256, 3.785], [3.522, 1.633, 5.048], [2.113, 9.611, 6.489], [2.35, 9.494, 2.104], [9.409, 10.246, 5.683], [4.417, 5.232, 9.343], [3.66, 7.502, 1.045], [7.964, 8.391, 1.446], [0.19, 7.151, 1.317], [5.701, 6.337, 7.003], [10.385, 10.049, 0.919], [6.945, 2.628, 1.016], [8.948, 2.484, 5.14], [7.7, 0.091, 10.232]], "Zn": [[7.433, 7.235, 3.024], [0.524, 0.091, 6.908], [6.969, 7.513, 6.318], [5.987, 4.852, 2.769], [0.467, 6.661, 10.038], [0.699, 3.695, 3.31], [2.584, 2.808, 6.234], [7.45, 3.601, 5.624], [5.249, 2.047, 4.32], [8.022, 6.879, 0.118], [8.62, 3.573, 0.528], [9.84, 5.897, 5.42], [7.666, 2.117, 2.841], [9.707, 5.766, 2.19], [3.271, 5.703, 0.429], [3.312, 3.12, 1.727], [5.725, 8.184, 0.998], [0.567, 9.777, 9.811], [7.666, 0.136, 6.377], [5.843, 2.075, 7.963], [6.04, 9.689, 3.81], [9.523, 8.325, 7.941], [2.526, 8.69, 8.196], [3.268, 9.294, 0.357], [2.948, 0.574, 3.284], [1.473, 8.267, 5.236]]}}, "run_times": ["r²SCAN response to a field in our DFT code, 4 runs (97 atoms): 25 to 27 s each on one H100."]}